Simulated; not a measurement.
{"material": "amorphous Zr₀.₆Zn₀.₄O₁.₆ on Si", "family": "amorphous insulators on silicon, germanium and other cubic channels", "design": {"channel": "Si", "host": "Zr", "guest": "Zn", "share": 0.4, "nitrogen": 0}, "what": "one cell of amorphous Zr₀.₆Zn₀.₄O₁.₆", "formula": "Zn17Zr25O67", "method": "Quenched from the melt with the learned potential PET-MAD, which also gave the vibrations, and relaxed with its cell in r²SCAN (our DFT code). The gap with vibrations is from one snapshot, so its difference from the gap at rest is noisy. A gap is at Γ. It passes over one filled level for every 20 anions, and up to as many empty ones that are spread over fewer than ten atoms. The optical permittivity is from r²SCAN in VASP.", "check_against_measurements": {"summary": "This method failed its check, against internal photoemission from one group on 12 channels and photoemission from seven groups on silicon. Between channels, a change in the insulator's conduction edge over the channel's valence edge was 0.68 eV off (root mean square), where 0.5 was allowed and predicting no change gives 0.70. A change of insulator was 0.69 eV off for electrons, against 0.64, and 0.87 for holes, against 0.92. Without silica, both were about twice as far off as predicting no change. Against internal photoemission, the conduction edges of insulators other than silica lay 0.5 eV too low on silicon, on average, and 0.5 eV too high on germanium. Barriers for holes were 0.7 eV too high on average, and Al₂O₃'s and HfO₂'s on silicon 0.9 to 2.3 eV too high. Nine of the alloy channels weren't compared, SiGe among them. The channel's gap, which the barrier for electrons subtracts, is unchecked, as are the density, the permittivity and the bonds.", "properties": {}}, "caveats": ["By our own rule, a cell is partly crystallised if its cations' strongest Bragg peak is over half a perfect crystal's. Glassy ones have 0.15 to 0.4 of it, and some lie between.", "The hybrid's gaps of these glasses can miss those of real films by about 2 eV either way. Silica's is 9.9 eV against a measured 8.9 (Afanas'ev and Stesmans, 2000)."], "quench_ps": 15.6, "partly_crystallised": false, "density_g_cm3": 5.536, "optical_permittivity_zz": 4.489, "gap_ev": {"r2scan": 3.836, "hse06": 5.01, "dielectric_dependent_pbe0": 5.485, "dielectric_dependent_pbe0_with_vibrations": 5.403}, "cations": {"Zn": {"anions_around": 4.529, "median_bond_angstrom": 2.024}, "Zr": {"anions_around": 6.44, "median_bond_angstrom": 2.121}}, "largest_force_left_ev_angstrom": 0.039, "structure_from_learned_potential": {"lattice_angstrom": [[11.008, 0.0, 0.0], [0.0, 11.008, 0.0], [0.0, 0.0, 11.008]], "sites_fractional": [["Zr", 0.6998, 0.5631, 0.5102], ["Zn", 0.0081, 0.8648, 0.2276], ["Zr", 0.9118, 0.066, 0.4412], ["O", 0.8359, 0.5516, 0.017], ["Zn", 0.1961, 0.0121, 0.4807], ["O", 0.9438, 0.2181, 0.8002], ["Zn", 0.9526, 0.7684, 0.4663], ["O", 0.3567, 0.4769, 0.2338], ["O", 0.3348, 0.8164, 0.8071], ["O", 0.6047, 0.4934, 0.1429], ["O", 0.045, 0.4913, 0.8458], ["Zr", 0.4904, 0.5116, 0.988], ["O", 0.8042, 0.0244, 0.2933], ["O", 0.3235, 0.9165, 0.4135], ["O", 0.8893, 0.6827, 0.8147], ["O", 0.5951, 0.9517, 0.4344], ["Zr", 0.0255, 0.6293, 0.983], ["O", 0.4821, 0.1696, 0.9823], ["Zn", 0.3966, 0.9838, 0.8431], ["Zr", 0.9996, 0.5705, 0.6763], ["Zn", 0.0331, 0.3673, 0.2074], ["Zn", 0.2314, 0.4777, 0.1107], ["O", 0.7547, 0.1536, 0.5105], ["O", 0.7402, 0.1516, 0.0151], ["O", 0.8516, 0.7877, 0.3122], ["O", 0.5208, 0.8675, 0.6326], ["O", 0.8414, 0.9241, 0.9052], ["Zn", 0.5531, 0.2704, 0.8436], ["Zr", 0.25, 0.4449, 0.8186], ["O", 0.7139, 0.2564, 0.2337], ["O", 0.1085, 0.7899, 0.9303], ["Zr", 0.7435, 0.5644, 0.8427], ["O", 0.9995, 0.0294, 0.1159], ["O", 0.4345, 0.6565, 0.0907], ["Zr", 0.3666, 0.2163, 0.6261], ["O", 0.9005, 0.9155, 0.5445], ["Zr", 0.6274, 0.29, 0.3959], ["O", 0.2351, 0.0745, 0.6366], ["Zr", 0.6086, 0.0425, 0.5981], ["O", 0.0724, 0.6516, 0.4313], ["Zr", 0.683, 0.8789, 0.2934], ["Zr", 0.825, 0.6396, 0.1864], ["O", 0.2129, 0.5798, 0.9676], ["O", 0.0492, 0.7537, 0.663], ["O", 0.7217, 0.3814, 0.536], ["O", 0.4039, 0.3281, 0.7609], ["Zr", 0.8571, 0.1472, 0.1578], ["Zr", 0.491, 0.7202, 0.7497], ["O", 0.3183, 0.3685, 0.4954], ["O", 0.9136, 0.3173, 0.0825], ["O", 0.6109, 0.6983, 0.4085], ["O", 0.3575, 0.3856, 0.9906], ["Zr", 0.2989, 0.1997, 0.0163], ["Zr", 0.3257, 0.3136, 0.312], ["O", 0.8152, 0.5281, 0.3316], ["O", 0.2026, 0.2951, 0.1617], ["O", 0.6445, 0.6135, 0.6855], ["O", 0.3734, 0.8816, 0.0452], ["O", 0.1885, 0.2968, 0.6807], ["O", 0.6895, 0.1902, 0.7524], ["O", 0.9732, 0.4144, 0.563], ["Zr", 0.8349, 0.2768, 0.6546], ["Zn", 0.7362, 0.3846, 0.0866], ["O", 0.3523, 0.6528, 0.3808], ["O", 0.4167, 0.6666, 0.5952], ["Zn", 0.1696, 0.8314, 0.7595], ["Zr", 0.3158, 0.9062, 0.223], ["Zr", 0.4569, 0.8025, 0.4693], ["O", 0.5974, 0.6744, 0.9164], ["O", 0.5639, 0.9145, 0.8909], ["O", 0.0564, 0.5426, 0.1507], ["O", 0.2765, 0.0756, 0.1648], ["O", 0.2149, 0.1812, 0.4026], ["O", 0.7392, 0.9626, 0.7042], ["Zn", 0.981, 0.3391, 0.9216], ["Zr", 0.5447, 0.816, 0.0502], ["Zn", 0.5764, 0.1487, 0.1337], ["Zr", 0.8996, 0.8612, 0.7285], ["O", 0.6218, 0.9671, 0.138], ["O", 0.4801, 0.8185, 0.2604], ["O", 0.857, 0.6391, 0.561], ["O", 0.9398, 0.7576, 0.0963], ["O", 0.2497, 0.0746, 0.8892], ["O", 0.6675, 0.7266, 0.1689], ["O", 0.1781, 0.7947, 0.2037], ["O", 0.514, 0.1952, 0.512], ["O", 0.9931, 0.1758, 0.5728], ["Zn", 0.1886, 0.6504, 0.3069], ["Zn", 0.1206, 0.1173, 0.2447], ["Zn", 0.3077, 0.5474, 0.5298], ["Zr", 0.7035, 0.0352, 0.8774], ["O", 0.6385, 0.4163, 0.9159], ["O", 0.5613, 0.4621, 0.391], ["O", 0.1607, 0.2845, 0.9105], ["O", 0.0656, 0.9771, 0.3637], ["O", 0.1883, 0.5363, 0.664], ["O", 0.4793, 0.2329, 0.2682], ["Zn", 0.0012, 0.9188, 0.9815], ["Zn", 0.9719, 0.5131, 0.4034], ["O", 0.4035, 0.565, 0.8263], ["O", 0.472, 0.0883, 0.7172], ["Zn", 0.2811, 0.7454, 0.975], ["Zr", 0.1157, 0.1426, 0.7718], ["Zr", 0.5022, 0.5994, 0.2661], ["Zr", 0.1172, 0.3093, 0.5072], ["O", 0.9702, 0.2069, 0.3067], ["O", 0.0402, 0.9704, 0.7758], ["O", 0.8337, 0.4429, 0.7462], ["O", 0.1223, 0.4157, 0.3579]]}, "structure_after_r2scan": {"lattice_angstrom": [[10.942, -0.133, -0.186], [-0.133, 10.908, 0.224], [-0.186, 0.224, 11.228]], "sites_fractional": [["Zr", 0.6859, 0.5596, 0.5289], ["Zn", 0.0041, 0.8601, 0.2395], ["Zr", 0.9108, 0.0627, 0.4468], ["O", 0.8411, 0.5495, 0.0133], ["Zn", 0.2027, 0.0144, 0.472], ["O", 0.9448, 0.216, 0.8013], ["Zn", 0.9769, 0.779, 0.4724], ["O", 0.361, 0.476, 0.2287], ["O", 0.3365, 0.8188, 0.8074], ["O", 0.624, 0.5051, 0.1449], ["O", 0.0302, 0.4892, 0.8554], ["Zr", 0.4975, 0.5159, 0.9959], ["O", 0.8043, 0.0157, 0.3017], ["O", 0.3245, 0.9192, 0.4065], ["O", 0.8818, 0.6866, 0.8051], ["O", 0.593, 0.951, 0.4328], ["Zr", 0.0289, 0.6258, 0.9856], ["O", 0.4818, 0.1708, 0.9887], ["Zn", 0.4033, 0.9887, 0.8475], ["Zr", 0.9899, 0.5649, 0.6854], ["Zn", 0.0038, 0.3863, 0.2274], ["Zn", 0.2336, 0.4637, 0.1002], ["O", 0.7537, 0.1542, 0.5076], ["O", 0.749, 0.1498, 0.0112], ["O", 0.8558, 0.7709, 0.3097], ["O", 0.5234, 0.8646, 0.6298], ["O", 0.8603, 0.9349, 0.8951], ["Zn", 0.5596, 0.2718, 0.8531], ["Zr", 0.2533, 0.4442, 0.8191], ["O", 0.7072, 0.2469, 0.2276], ["O", 0.1067, 0.7924, 0.9283], ["Zr", 0.7416, 0.5639, 0.8454], ["O", 0.9951, 0.0218, 0.1282], ["O", 0.4392, 0.6595, 0.0887], ["Zr", 0.3774, 0.2272, 0.6329], ["O", 0.8742, 0.9026, 0.542], ["Zr", 0.6319, 0.2868, 0.3921], ["O", 0.2291, 0.1072, 0.6134], ["Zr", 0.6054, 0.0401, 0.5923], ["O", 0.0923, 0.6523, 0.4345], ["Zr", 0.6848, 0.8692, 0.3043], ["Zr", 0.8151, 0.6331, 0.1775], ["O", 0.2152, 0.5793, 0.9591], ["O", 0.0426, 0.7518, 0.6563], ["O", 0.7329, 0.3818, 0.5235], ["O", 0.4106, 0.3326, 0.7695], ["Zr", 0.8511, 0.1386, 0.1634], ["Zr", 0.4825, 0.7187, 0.7467], ["O", 0.3164, 0.3496, 0.4936], ["O", 0.917, 0.3124, 0.0891], ["O", 0.6119, 0.6979, 0.416], ["O", 0.3637, 0.3852, 0.9961], ["Zr", 0.3005, 0.1974, 0.0165], ["Zr", 0.3247, 0.3116, 0.3145], ["O", 0.8609, 0.4929, 0.2879], ["O", 0.2069, 0.289, 0.1598], ["O", 0.6337, 0.6129, 0.6887], ["O", 0.3751, 0.8833, 0.0445], ["O", 0.1921, 0.3089, 0.6867], ["O", 0.6907, 0.204, 0.7529], ["O", 0.9848, 0.4102, 0.574], ["Zr", 0.8376, 0.2787, 0.6502], ["Zn", 0.741, 0.3809, 0.0911], ["O", 0.3476, 0.6543, 0.373], ["O", 0.3958, 0.6739, 0.5949], ["Zn", 0.1667, 0.8302, 0.7588], ["Zr", 0.314, 0.9008, 0.2193], ["Zr", 0.4549, 0.8027, 0.4653], ["O", 0.6031, 0.6789, 0.9152], ["O", 0.576, 0.9315, 0.8996], ["O", 0.0808, 0.546, 0.15], ["O", 0.2699, 0.0671, 0.1563], ["O", 0.2001, 0.1767, 0.382], ["O", 0.7433, 0.9759, 0.7023], ["Zn", 0.9822, 0.3263, 0.9314], ["Zr", 0.5492, 0.8255, 0.0513], ["Zn", 0.5691, 0.1451, 0.1419], ["Zr", 0.8997, 0.8675, 0.7244], ["O", 0.6236, 0.9691, 0.149], ["O", 0.4799, 0.8157, 0.2645], ["O", 0.8573, 0.6202, 0.5392], ["O", 0.9371, 0.7506, 0.0924], ["O", 0.2564, 0.0808, 0.8786], ["O", 0.6617, 0.7312, 0.1757], ["O", 0.1689, 0.7967, 0.2056], ["O", 0.5189, 0.2014, 0.5139], ["O", 0.9901, 0.1737, 0.5775], ["Zn", 0.1773, 0.6289, 0.2852], ["Zn", 0.117, 0.1315, 0.2295], ["Zn", 0.2455, 0.6064, 0.5267], ["Zr", 0.7207, 0.0474, 0.8695], ["O", 0.6405, 0.4165, 0.9265], ["O", 0.5675, 0.4633, 0.3887], ["O", 0.1613, 0.2842, 0.9118], ["O", 0.0528, 0.9533, 0.391], ["O", 0.1798, 0.5492, 0.6804], ["O", 0.4759, 0.2294, 0.2735], ["Zn", 0.9988, 0.9064, 0.0004], ["Zn", 0.9654, 0.5205, 0.4245], ["O", 0.4076, 0.5638, 0.8313], ["O", 0.4741, 0.0837, 0.7125], ["Zn", 0.284, 0.7458, 0.9719], ["Zr", 0.1165, 0.1483, 0.7664], ["Zr", 0.4966, 0.6037, 0.2691], ["Zr", 0.1259, 0.2993, 0.5083], ["O", 0.963, 0.1989, 0.3093], ["O", 0.0524, 0.9718, 0.7471], ["O", 0.8207, 0.4496, 0.7353], ["O", 0.1203, 0.4152, 0.3637]]}, "run_times": ["r²SCAN and HSE06 on the channel's crystal in our DFT code (8 atoms): 26 s on 16 vCPUs (Intel Xeon).", "melt, quench and vibrations of the glass with PET-MAD, 6 runs (109 atoms): 2,096 to 2,521 s each on 4 vCPUs (AMD EPYC).", "r²SCAN relaxation of the glass in our DFT code, 6 runs (109 atoms): 171 to 1,187 s each on 16 vCPUs (AMD EPYC, Intel Xeon).", "levels of the glass in our DFT code, once with HSE06 and twice with dielectric-dependent PBE0, 6 runs (109 atoms): 314 to 492 s each on 16 vCPUs (AMD EPYC, Intel Xeon).", "melt and quench of the insulator on the channel with PET-MAD, 10 runs (221 atoms): 831 to 1,867 s each on 16 vCPUs (AMD EPYC, Intel Xeon).", "r²SCAN relaxation of the stack in our DFT code, 10 runs (221 atoms): 110 to 210 s each on 16 vCPUs (AMD EPYC, Intel Xeon)."]}